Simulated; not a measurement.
{"formula": "NbGa", "space_group": "Cmcm", "property": "relaxed structure and formation energy", "method": {"name": "r²SCAN", "program": "dft", "known_error": "On alloys and other crystals with few anions or none in our tests, it missed measured formation enthalpies by 0.05 eV per atom and volumes by 1.5% on average. Its competing phases and elements may have used any of our builds. Put on one zero, their energies agreed within 0.13 meV per atom in nine of ten, but about one magnetic run in fifty ended in another state."}, "notes": ["A learned potential took the relaxation's first steps, and DFT finished it. No distortion of lower symmetry was looked for, except any that an order of spins or orbitals brings, so the crystal may be unstable against one.", "The hull is built from a list of measured and predicted phases of these elements, in the same method. Most of those were relaxed by a learned potential and then loosely by DFT, which in a few left the potential's cell as it was.", "In our tests the cohesive energies of 22 transition metals missed by 0.4 eV per atom on average, and a compound carries its elements' errors in proportion.", "The states at the Fermi level are averaged over about 0.1 eV.", "The formation energy is relative to bcc Nb and α-Ga.", "Our list of phases has no other structure of this formula, so none was compared."], "structure": {"cell": {"a": 3.546, "b": 9.926, "c": 3.745}, "sites": [["Nb", "4c", 0, 0.1554, 0.25], ["Ga", "4c", 0, 0.421, 0.25]], "relaxed_in": "r²SCAN", "before_relaxation": {"source": "a calculated one from the Alexandria database", "space_group": "Cmcm", "cell": {"a": 3.546, "b": 10.019, "c": 3.787}, "sites": [["Nb", "4c", 0, 0.1562, 0.25], ["Ga", "4c", 0, 0.4208, 0.25]]}}, "values": {"formation_energy_eV_per_atom": -0.413, "energy_above_hull_meV_per_atom": 9, "cohesive_energy_eV_per_atom": 5.05, "band_gap_eV": 0.0, "states_at_fermi_level_per_eV_per_atom": 0.24, "unenhanced_sommerfeld_coefficient_mJ_per_K2_per_mol_of_atoms": 0.56, "density_g_per_cm3": 8.2, "volume_Å3_per_atom": 16.48, "magnetic_order": "none", "dimensions_of_bonding": 3, "is_polar": false, "nearest_neighbours_Å": {"Ga–Ga": 2.44, "Nb–Ga": 2.64}, "neighbours": {"Nb": "7 Ga (1 at 2.64, 4 at 2.69 and 2 at 2.93 Å) and 8 Nb (4 at 3.19, 2 at 3.55 and 2 at 3.61 Å)", "Ga": "2 Ga at 2.44 Å and 7 Nb (1 at 2.64, 4 at 2.69 and 2 at 2.93 Å)"}, "lowest_mixture_of_other_formulas": [{"formula": "Nb3Ga2", "space_group": "P4/mbm", "share_of_atoms": 0.625, "formation_energy_eV_per_atom": -0.449, "structure_is_from": "the Materials Project"}, {"formula": "NbGa2", "space_group": "Pnma", "share_of_atoms": 0.375, "formation_energy_eV_per_atom": -0.378, "structure_is_by_analogy": true}], "energy_above_that_mixture_meV_per_atom": 9}, "notes_on_the_results": {"notes": ["The relaxed crystal is itself among the listed phases, one from Alexandria.", "No lower state came from starting with parallel spins.", "Its electrons could fill whole bands, but these overlap the next by at least 0.74 eV."]}, "run_times": {"relaxation_and_ground_state": ["The learned potential PET-MAD, first guess at the structure, which DFT may not use (4 atoms): 13 s on 4 vCPUs (AMD EPYC).", "r²SCAN single point, 4 runs (4 atoms): from 6 s (144 k-points, spin-polarised) to 9 s (480 k-points, spin-polarised, light settings) on 4 vCPUs (AMD EPYC), summing to 29 s.", "r²SCAN relaxation (4 atoms, 576 k-points, 7 steps): 14 s on 4 vCPUs (AMD EPYC).", "r²SCAN relaxation (4 atoms, 3,234 k-points, 6 steps): 37 s on 16 vCPUs (Intel Xeon).", "r²SCAN single point with band energies, 3 runs (4 atoms, 672 k-points): from 6 s (bands at 47 k-points) to 11 s (bands at 532 k-points) on 4 vCPUs (AMD EPYC), summing to 23 s.", "r²SCAN single point with band energies (4 atoms, 672 k-points, bands at 1,722 k-points): 9 s on 16 vCPUs (AMD EPYC).", "Together these used 18 vCPU-minutes."]}}